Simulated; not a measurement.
{"formula": "Li2Pb3CeSe6", "space_group": "C2/m", "property": "electric field gradients and quadrupole couplings", "method": {"name": "r²SCAN+rVV10", "program": "dft", "known_error": "In our tests on 74 crystals, 83 quadrupole couplings of various elements lay typically 10% from the measured ones, and within 25% four times in five, though small ones can be far off."}, "notes": ["The gradients are for atoms at rest. Vzz is the tensor's principal value of largest size. A coupling is the size of eQVzz/h, for the isotope's tabulated quadrupole moment Q (Stone, IAEA, INDC(NDS)-0833, 2021). A site's number counts its element's sites in the structure's order.", "Spin–orbit coupling is left out, which can move the gradients at and beside Pb and Ce. In our tests it moved some heavy elements' by next to nothing, and Bi's in Bi₂Se₃ by over half.", "We haven't compared a gradient at Pb1 and Pb2 with measurement, so the known error doesn't cover it.", "The remaining notes are on the crystal's structure and ground state.", "r²SCAN leaves the 4f electron of trivalent Ce at the Fermi level, which can make an insulator a metal. A partly filled 4f shell has several states in r²SCAN, and a calculation can end in one that is up to 0.1 eV per atom above the lowest.", "Without spin–orbit coupling, the gap in r²SCAN+rVV10 of a compound of Pb, Bi or Po can be far wider than the real one, as it is in PbTe and Bi₂Te₃."], "caution": "The crystal's structure or ground state is in some doubt; see the notes after the results.", "values": {"sites": {"Li": {"Vzz_1e21_V_per_m2": -0.015, "asymmetry": 0.51, "Vzz_axis": "at 78° to its shortest bond (to Se)", "isotope": "7Li", "quadrupole_coupling_size_MHz": 0.015, "highest_NQR_line_MHz": 0.008}, "Pb1": {"Vzz_1e21_V_per_m2": 7.36, "asymmetry": 0.06}, "Pb2": {"Vzz_1e21_V_per_m2": -2.33, "asymmetry": 0.08}, "Ce": {"Vzz_1e21_V_per_m2": null}, "Se1": {"Vzz_1e21_V_per_m2": 4.41, "asymmetry": 0.73}, "Se2": {"Vzz_1e21_V_per_m2": 4.55, "asymmetry": 0.66}}}, "structure": {"cell": {"a": 7.178, "b": 12.446, "c": 7.369, "beta": 108.63}, "sites": [["Li", "4g", 0, 0.1714, 0], ["Pb", "2c", 0, 0, 0.5], ["Pb", "4h", 0, 0.3337, 0.5], ["Ce", "2b", 0, 0.5, 0], ["Se", "4i", 0.2499, 0, 0.2353], ["Se", "8j", 0.2412, 0.3358, 0.2247]], "relaxed_in": "r²SCAN+rVV10", "starting_structure": "a calculated one from the Alexandria database"}, "ground_state": {"method": "r²SCAN+rVV10", "program": "dft", "energy_above_hull_meV_per_atom": 33, "magnetic_order": "none"}, "notes_on_the_results": {"notes": ["In 10²¹ V/m², Vzz comes out as +2.39 (asymmetry 0.54) at Ce. That isn't given as a value, since the f shell may be partly filled, and this calculation can't be relied on for which of its orbitals are filled.", "The remaining notes are on the crystal's structure and ground state.", "Its Ce comes out tetravalent, with no moment, which is doubtful in a compound without N, O, F or Cl: in our tests Ce was trivalent in all 30 such compounds that had a gap and a measured structure, though most of their formulas ask for that. So the real crystal, if it exists, may have moments on Ce, and then a narrower gap or none, whatever the method's usual error."]}, "run_times": {"this_property": ["r²SCAN+rVV10 single point with electric field gradients (12 atoms, 135 k-points): 33 s on 16 vCPUs (Intel Xeon)."]}}